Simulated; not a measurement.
{"formula": "ZnCm2TiO6", "space_group": "P2_1/c", "property": "electric field gradients and quadrupole couplings", "method": {"name": "r²SCAN", "program": "dft", "known_error": "In our tests on 74 crystals, none a known magnet or with a U, 83 quadrupole couplings lay typically 10% from the measured ones, but small ones can be far off, and in four salts with nearly degenerate d orbitals Fe's Mössbauer splittings were mostly 1.6 to 3 times too large."}, "notes": ["The gradients are for atoms at rest. Vzz is the tensor's principal value of largest size. A coupling is the size of eQVzz/h, for the isotope's tabulated quadrupole moment Q (Stone, IAEA, INDC(NDS)-0833, 2021). A site's number counts its element's sites in the structure's order.", "Spin–orbit coupling is left out, which can move the gradients at and beside Cm. In our tests it moved some heavy elements' by next to nothing, and Bi's in Bi₂Se₃ by over half.", "The gradients are those of the magnetic state, whose order, uneven filling of the orbitals or slight distortion can give a site a gradient or an asymmetry that the structure's symmetry forbids. Where it makes a site's atoms differ, the largest is given. An NQR line leaves out the hyperfine field of that order, which would split it.", "The remaining notes are on the crystal's structure and ground state.", "Nearly all the compounds of Cm from which the hull is built are copies of like elements' compounds, so a missing competing phase is likelier than usual.", "In a wide-gap oxide of Ti, V, Nb, Ta, Mo or W, the gap in r²SCAN is typically 0 to 15% below the measured edge of absorption, by our tests.", "With spin–orbit coupling a gap in r²SCAN is usually too narrow, so it needn't be nearer the real one than the gap without.", "r²SCAN can choose the wrong magnetic order, or give one to a crystal that really has none."], "caution": "Some of these results are doubtful; see the notes after them.", "values": {"sites": {"Zn": {"Vzz_1e21_V_per_m2": 0.98, "asymmetry": 0.96, "Vzz_axis": "at 84° to its shortest bond (to O)", "isotope": "67Zn", "quadrupole_coupling_size_MHz": 2.89, "highest_NQR_line_MHz": 0.771}, "Cm": {"Vzz_1e21_V_per_m2": null}, "Ti": {"Vzz_1e21_V_per_m2": 1.1, "asymmetry": 0.89, "isotope": "49Ti", "quadrupole_coupling_size_MHz": 6.55, "highest_NQR_line_MHz": 1.28}, "O1": {"Vzz_1e21_V_per_m2": -2.26, "asymmetry": 0.46, "isotope": "17O", "quadrupole_coupling_size_MHz": 1.4, "highest_NQR_line_MHz": 0.404}, "O2": {"Vzz_1e21_V_per_m2": -2.31, "asymmetry": 0.73, "isotope": "17O", "quadrupole_coupling_size_MHz": 1.43, "highest_NQR_line_MHz": 0.396}, "O3": {"Vzz_1e21_V_per_m2": 2.19, "asymmetry": 0.5, "isotope": "17O", "quadrupole_coupling_size_MHz": 1.36, "highest_NQR_line_MHz": 0.39}}}, "structure": {"cell": {"a": 5.428, "b": 5.677, "c": 9.451, "beta": 124.75}, "sites": [["Zn", "2a", 0, 0, 0], ["Cm", "4e", 0.2337, 0.0605, 0.749], ["Ti", "2d", 0.5, 0, 0.5], ["O", "4e", 0.1592, 0.1907, 0.4506], ["O", "4e", 0.2571, 0.711, 0.446], ["O", "4e", 0.3574, 0.0316, 0.2579]], "relaxed_in": "r²SCAN", "starting_structure": "a guess, made by putting other elements into another crystal's structure, with its cell estimated from like compounds, by learned potentials and a fit to DFT's volumes"}, "ground_state": {"method": "r²SCAN", "program": "dft", "energy_above_hull_meV_per_atom": 7, "magnetic_order": "antiferromagnetic"}, "notes_on_the_results": {"notes": ["In 10²¹ V/m², Vzz comes out as −29.9 (asymmetry 0.17) at Cm. That isn't given as a value, since the f shell may be partly filled, and this calculation can't be relied on for which of its orbitals are filled.", "Where the asymmetry is near 1, Vzz's sign and axis say little."]}, "run_times": {"this_property": ["r²SCAN single point with electric field gradients (20 atoms, 168 k-points, spin-polarised): 67 s on 16 vCPUs (Intel Xeon)."]}}